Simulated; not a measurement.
{"formula": "CdTe", "space_group": "F-43m", "property": "point defect", "of": {"defect": "As on Te's site"}, "method": {"name": "r²SCAN+rVV10 supercell at one k-point, searched from several starting structures in PBEsol, corrected for its size, and set against HSE06's band edges", "program": "VASP 6.6.1, with our DFT code for the band edges and the permittivity, and pydefect 0.10.1 for the correction", "known_error": "Twenty-four acceptors' levels were 0.26 eV from measured ones on average, and mostly too deep, and localised holes were up to 0.8 eV too deep; formation energies were 0.5 eV off for Schottky and Frenkel pairs, nearly all in halides, and a like calculation of neutral oxygen vacancies was 0.8 eV off."}, "notes": ["Charges from +1 to −1 were calculated, in a supercell of 54 atoms whose images lie 13.8 Å apart. There, at one mean-value k-point, away from Γ, VASP relaxed eight defect structures with PBEsol, and then, with r²SCAN+rVV10, the best at each charge that the defect held. A relaxation stops, often at its first step in the second functional, once it is predicted to gain under 4 meV more in the first or 8 meV in the second, and that gain is counted. One that runs out of steps may have up to 50 meV left. The size correction (after Kumagai and Oba) uses a static permittivity of 10.5.", "Only the nearest neighbours are listed, so longer bonds may be left out.", "The remaining notes are on the crystal's structure and ground state.", "Without spin–orbit coupling, a narrow gap in r²SCAN+rVV10 of a compound of Sb, Te, Hg or Tl can be too wide as well as too narrow.", "With spin–orbit coupling a gap in r²SCAN+rVV10 is usually too narrow, so it needn't be nearer the real one than the gap without."], "caution": "Some of these results are doubtful; see the notes after them.", "structure": {"cell": {"a": 6.52}, "sites": [["Cd", "4a", 0, 0, 0], ["Te", "4c", 0.25, 0.25, 0.25]], "relaxed_in": "r²SCAN+rVV10", "starting_structure": "a measured one from the Crystallography Open Database"}, "values": {"host_band_gap_eV": 1.57, "stable_charges": [0, -1], "further_charges_may_be_stable": true, "transition_levels": [{"charges": "0/-1", "above_valence_band_eV": null, "below_conduction_band_eV": null}], "formation_energy_with_fermi_level_at_valence_band_top_eV": {"+1": 1.26, "0": null, "-1": 1.24}, "formation_energy_with_fermi_level_in_mid_gap_eV": 0.45, "growth_for_these_energies": {"favours_the_defect": "most", "chemical_potentials_from_elements_at_0_K_eV": {"As": -0.1, "Te": -0.84}, "in_equilibrium_with": ["solid CdAs from the Materials Project"]}, "unpaired_electrons": {"0": 1, "-1": 0}}, "ground_state": {"method": "r²SCAN+rVV10", "program": "our DFT code", "energy_above_hull_meV_per_atom": 0, "magnetic_order": "none"}, "notes_on_the_results": {"notes": ["Aligned by the mean electrostatic potential, HSE06's valence-band top lies 0.22 eV below r²SCAN+rVV10's, and its conduction-band bottom 0.19 eV above r²SCAN+rVV10's, whose gap is 1.17 eV with the supercell's settings. These values leave out spin–orbit coupling, which narrows the ground state's gap by 0.26 eV. Unless it is said below, a deep level stays put while those edges move, so its depth changes by that edge's shift.", "With r²SCAN+rVV10, VASP also ran the states that are stable or nearly so in a larger supercell, of 128 atoms whose images lie 18.4 Å apart, but at a charge of 0, a carrier that was held in the first cell didn't stay localised there. So they all keep the first cell's energies, of which that state's is less sure than usual.", "It isn't known whether the defect can turn positive.", "At a charge of −1, it has 4 Cd at 2.58 Å, where Te had 4 Cd at 2.82 Å. At a charge of 0 the defect has the localised hole. 32% of its orbital is on one As, with 21% in all on two Te and 7% on one Cd, up to 4.6 Å away. The As's 4 bonds to Cd, of 2.58 Å, change by between −0.01 and +0.25 Å.", "At a charge of +1 it or the atoms near it can rearrange, but the best such structure that was found misses being stable by 0.35 eV where it comes nearest: it has 3 Cd at 2.64 Å and 1 Te at 2.72 Å, where Te had 4 Cd at 2.82 Å, and lies 0.9 Å off the site, and one Te atom has moved 1.0 Å towards the defect's site.", "The following capture's numbers are only for information, and aren't settled, since the energy of one of its two charges isn't. At a charge of 0 the defect can capture an electron from the conduction-band bottom, which frees 1.24 eV. The atoms then move, by 3.6 amu^½ Å in mass-weighted distance, and give 0.40 eV to phonons, so the emission peaks at 0.85 eV. Of that relaxation, 0.08 eV is the correction for the cell's size, mostly for the ions' polarisation beyond it. The motion and its forces are only those within the cell. By the forces that set off that motion, the phonons' mean energy is 17 meV, and so the Huang–Rhys factor is 23. That makes the band 0.20 eV wide at half its height in the cold, and 0.34 eV at 300 K. The two states' parabolas cross 0.45 eV up, which is the classical barrier to capture without light. Any error in HSE06's gap passes into these energies.", "At a charge of 0 the hole was trapped only in the first supercell, so it may be shallow, and that charge's energy and levels aren't settled.", "These numbers aren't settled, and are only for information. With the Fermi level at the valence-band top, the formation energy came out at 0.91 eV at a charge of 0. A localised carrier's energy is from an orbital of the distorted cell without it, and moves with its band edge from r²SCAN to HSE06. Counted from the valence-band top, the runs put the level (0/−1) at 0.33 eV.", "With the Fermi level less than 0.34 eV below the conduction-band bottom its energy is below zero, so it would form until it had pushed the Fermi level back."]}, "run_times": {"this_property": ["Our DFT code, r²SCAN single point, 2 runs (2 atoms): 2 s (5×5×5 k-mesh) and 3 s (8×8×8 k-mesh) on 4 vCPUs (Intel Xeon 6975P-C).", "Our DFT code, r²SCAN single point with band energies, 3 runs (2 atoms): from 3 s (7×7×7 k-mesh, bands at 4 k-points) to 5 s (5×5×5 k-mesh, bands at 2 k-points) on 4 vCPUs, summing to 12 s.", "Our DFT code, HSE06 single point (2 atoms, 6×6×6 k-mesh): 4 s on 16 vCPUs (AMD EPYC).", "Our DFT code, r²SCAN DFPT Γ-point phonons, permittivity and Born charges with their ground state (2 atoms, 7×7×7 k-mesh, 10×10×10 k-mesh for the density and further k-points of its own for the field's response): 36 s on 4 vCPUs (AMD EPYC).", "pydefect, finite-size charge corrections, 12 runs: 2 s each on 4 vCPUs, summing to 24 s.", "Its runs, timed or not, include those on the perfect crystal, and any on an element, but not those behind its hull of competing phases."]}}